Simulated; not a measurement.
{"formula": "ScMgAgAu", "space_group": "F-43m", "property": "optical response and colour of a metal", "method": {"name": "r²SCAN", "program": "dft", "known_error": "In our tests on 21 metals, its reflectance near 633 nm missed the measured one by 4 percentage points in the median, but by 19 to 28 in copper, TiN and AuAl₂, and in an earlier test by 38 in VN."}, "notes": ["The spectrum is that of independent particles, without local fields or spin–orbit coupling. The free electrons' damping isn't calculated, but taken as 0.1 eV. The transitions between bands are smeared by 0.1 eV, and their lifetimes, which would smooth peaks and dips, are left out.", "A reflectance is a flat surface's at normal incidence, and the colour is that of its mirror reflection in daylight. They and ε are means over polarisations. The film is free-standing and has that mean ε, and the sunlight is AM1.5G. The sphere is far smaller than the wavelength, and a value for a range is a mean over photon energy. The dip is the lowest clear local minimum from 390 to 750 nm, and its place is only rough.", "r²SCAN puts the filled d bands of Ag and Au too high, so any transitions from them begin too low, in a true metal by some tenths of an eV.", "The lowest plasmon is taken as the first energy at which ε₁ rises through zero with an ε₂ under 2, or under 5 if that zero is sharp. The strongest peak of energy loss can lie far higher. Over 8 eV ε₁ often grazes zero, so the plasmon can be many eV wide, and another zero could have counted. Its energy hasn't been tested against measurement."], "values": {"unscreened_plasma_energy_of_free_electrons_eV": 5.77, "lowest_plasmon_eV": 11.01, "interband_onset_eV": null, "reflectance_percent": {"450 nm": 43, "550 nm": 52, "633 nm": 55, "650 nm": 58}, "permittivity_at_633_nm": {"ε1": -4.7, "ε2": 7.6}, "dip_in_reflectance": {"wavelength_nm": 390, "reflectance_percent": 34}, "interband_ε2": {"0.5 eV": 90, "0.75 eV": 54, "1 eV": 23, "1.25 eV": 11, "1.5 eV": 7.3, "2 eV": 7.5, "3 eV": 6.6, "5 eV": 8.8}, "plasmonic_quality_−ε1/ε2_at_633_nm": 0.62, "colour_CIELAB": {"L*": 76, "a*": -1, "b*": 9, "C*": 9}, "sunlight_absorbed_by_an_opaque_piece_percent": 32, "daylight_through_a_10_nm_film_percent": 44, "absorption_of_a_small_sphere_in_water_um2_per_um3": {"400 to 700 nm": 32, "700 to 1350 nm": 4.6}, "mean_interband_ε2_from_800_to_2500_nm": 34}, "structure": {"cell": {"a": 6.668}, "sites": [["Sc", "4a", 0, 0, 0], ["Mg", "4b", 0.5, 0.5, 0.5], ["Ag", "4c", 0.25, 0.25, 0.25], ["Au", "4d", 0.75, 0.75, 0.75]], "relaxed_in": "r²SCAN", "starting_structure": "a calculated one from the Open Quantum Materials Database"}, "ground_state": {"method": "r²SCAN", "program": "dft", "energy_above_hull_meV_per_atom": 0, "magnetic_order": "none"}, "notes_on_the_results": {"notes": ["The mean ε₁ first rises through zero at 3.11 eV, but with an ε₂ of 6.4 that is too damped to count as a plasmon. The lowest zero that is sharp, or has little loss, is the plasmon at 11.01 eV.", "Up to 8 eV, the mean ε₂ of the transitions between bands has local peaks of 9.0 at 2.2 eV and 9.8 at 5.2 eV. It is already over 1 at 0.3 eV, the lowest energy that is looked at, so no onset is given. A clear window, in which it stays under 1 just above the plasmon, is looked for only where the plasmon lies under 5 eV.", "Between 0.5 and 5 eV, a small sphere of it in water absorbs with its most prominent peak at 4.48 eV, where its cross-section for each volume is 54 μm² per μm³ and ε is 0.54 + 6.2i. The sphere's plasmon needs ε₁ near −3.5 and a small ε₂."]}, "run_times": {"this_property": ["r²SCAN single point with independent-particle optics (4 atoms, 9×9×9 k-mesh, 28 empty bands): 2.1 min on 4 vCPUs (AMD EPYC)."]}}